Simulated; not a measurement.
{"title": "the first reaction of Br₂ near the Ge–Ge back bond of (*Ge)₃GeH, on Ge(111), with one H on each top Ge atom", "sort": "an etchant's first reaction at a bond", "process": "chemical etching, by neutral molecules or atoms in a vacuum, with no ions, light or solvent", "equation": "the surface + Br₂(g) → Br (on its neighbour H64) + Br (on the site's own Ge46), with the surface's Ge46–H64 parted, which frees HBr", "notation": "A star marks an atom that is bound to the rest of the solid, a dot a dangling bond, and (g) one molecule or atom in the gas.", "surface": "Ge(111), with one H on each top Ge atom.", "molecules": ["Br₂, bromine"], "method": {"slab": "The slab was cut from the bulk crystal, with 3 bilayers and an H-capped back. The lowest bilayer and its H are held. For this record DFT relaxed all but the 27 held atoms of the slab's 72 (Ge₅₄H₁₈), in a periodic cell of 12.00 by 12.00 Å at 120° (1.25 nm²) that is 27.5 Å high. The cell's sides and the held atoms' places were set beforehand, with our DFT code, another plane-wave PAW code.", "dft": "Plane-wave PAW DFT in VASP 6.6.1, with a cutoff of 500 eV, a 2×2 mesh of k-points shifted from Γ by 0.5 and 0.5 of a step, Gaussian smearing of 0.01 eV and a dipole correction. Each gas is one molecule in a box, at the same cutoff. The PAW datasets are VASP's Br_GW, Ge_GW, Ge_d and H_GW, whose projectors are applied in real space on slabs. Of an element's two, the one with the d shell as valence is for its atoms in the bonds that the search named, those that leave, those bound to N, O or F before the step, and a gas's. Structures were converged on r²SCAN+rVV10's own forces, to 0.045 eV/Å unless a doubt says otherwise, by our optimiser, in which a learned potential only chooses the next point. Each energy is then a single point from a fresh start, with its total moment held at a whole number. Where a closed shell on a slab had orbitals that polarise easily, or a narrow gap, a start with opposed moments was tried too, and a triplet if that won, if the gap was narrow or, in r²SCAN+rVV10, if one atom had filled and empty levels close together. A molecule with a small gap was tried at other total moments. Other methods began from r²SCAN+rVV10's moments, and on a slab kept an open shell's total. The lowest state is given, and that search can miss a lower one. The values in HSE06-D3(BJ), rev-vdW-DF2 and RPBE are such single points on r²SCAN+rVV10's structures, and not those methods' own minima or saddles. RPBE has no dispersion term, so can put a state that dispersion binds, as it does a large adsorbed molecule, far too high. Short launches in RPBE start each run, seed its spins, and print the charges of r²SCAN+rVV10's orbitals, which they then hold still. Their energies and forces, of which VASP can warn, aren't used. HSE06's exact exchange is on VASP's coarser grid (PRECFOCK = Fast), which by an estimate puts about 1% of such cases off by 0.02 to 0.05 eV, or over 10% of a small value.", "search": "Paths were searched with the potential PET-MAD (PET-MAD-S 1.6, learned from r²SCAN without spin), with D3(BJ) added. From 7 choices of reacting atoms it relaxed 121 poses with the bonds half made, tried to climb from 19 of them to saddles, and drove the bonds from 26 other starts, and found 6 paths, repeats included. The choices were of these sorts: end on; side on. 3 of the lowest paths were then tried in DFT. Each saddle has a negative curvature in DFT, and was followed down on both sides. A lower path, or another reaction altogether, may exist. Any barrier between the gas and the path's start wasn't searched for in DFT. Beside those counts, a second search from 32 new starts, with another learned potential, offered DFT two further paths. Paths that begin after some other reaction were refused. ", "zero_point_terms": "They are harmonic, from the vibrations of 7 atoms at and around the reacting bonds, with all the others held. DFT's are from central differences of 0.03 Å, which soften the turning of an X–H, so that a free H₂'s or HF's reads up to about 200i cm⁻¹. "}, "known_errors": ["Where 17 saddles from the same search were set against experiments, mostly for small molecules on silicon and metals, r²SCAN+rVV10's energy from the gas was off by 0.38 eV on average (70% of their mean size), and too low in 16. Against seven measured activation energies of eliminations from silanes, halodisilanes and germanes in the gas, r²SCAN+rVV10 with zero-point terms was off by 0.18 eV on average (8%), and missed our mark on the changes between like reactions (0.28 eV off, or about 100% of their mean size). On those molecules ωB97M-V (7%) and CCSD(T) (5%) met our marks. The highest step of one atom's removal didn't predict the measured activation energies of eight whole etches of Si and SiO₂, and missed our mark. Three of those, all by halogens or their atoms, had a stage for which no path to a stable product was found, and the other five were off by 0.8 eV on average (about 80%). These checks, and any counts of repeated searches, are from calculations in our DFT code, another code. The quickest 26 of 28 steps that were searched afresh in both codes had the same sort of outcome, though in one a search found only a part of the path. Their r²SCAN+rVV10 barriers and other energies differed by a mean 0.018 eV (under 2%), and by at most 0.05 eV but for two reaction energies (0.13 and 0.28 eV), whose searches probably found different products. The other 2 weren't compared.", "In a random 44 steps with a whole barrier, a harder search from another seed moved that by a mean 0.04 eV (3%), and lowered no highest saddle by over 0.05 eV, but in two it found only a barrier 0.3 or 0.5 eV (5 or 48%) higher. Of eight with a partial or stray path, it lowered one by 1.05 eV (75% of those barriers' mean). Of 11 with no barrier, it gave a saddle in one. ", "Energies are electronic ones, extrapolated to no smearing, with no zero-point, thermal or entropy terms and no spin–orbit coupling. They hold for this slab and coverage, and the slab's size wasn't varied for this case.", "Only this bond was searched, so the etchant may react more easily at another. "], "reacting_bonds": {"mechanism_searched": "A search for the cleavage of just this bond found no path from the whole etchant and surface. So this one asked only for one Br–Br bond's parting beside it, and the equation tells what followed.", "bonds_to_break": ["Br73–Br74"], "other_pairs_that_may_bond_or_part": ["Ge46–H64", "Ge46–Br73", "Ge46–Br74", "H64–Br73"]}, "outcome": "One saddle was found on the path. ", "values": [{"quantity": "barrier", "definition": "The energy of the saddle less that of the path's start.", "eV": {"r²SCAN+rVV10": 0.4, "HSE06-D3(BJ)": 0.43, "rev-vdW-DF2": 0.34, "RPBE": 0.42}, "agreement": "The slab's 3 methods with dispersion span 0.09 eV, or 22% of r²SCAN+rVV10's value.", "zero_point_term_to_add_eV": {"r²SCAN+rVV10": -0.04}}, {"quantity": "saddle's energy from the gas", "definition": "The energy of the saddle less that of the reactants apart. It's negative where the saddle lies below the gas's level.", "eV": {"r²SCAN+rVV10": -0.01, "HSE06-D3(BJ)": 0.0, "rev-vdW-DF2": -0.11, "RPBE": 0.48}, "agreement": "The slab's 3 methods with dispersion span 0.11 eV.", "zero_point_term_to_add_eV": {"r²SCAN+rVV10": -0.04}}, {"quantity": "reverse barrier", "definition": "The energy of the saddle less that of the path's end.", "eV": {"r²SCAN+rVV10": 2.11, "HSE06-D3(BJ)": 2.21, "rev-vdW-DF2": 1.88, "RPBE": 2.12}, "agreement": "The slab's 3 methods with dispersion span 0.33 eV, or 16% of r²SCAN+rVV10's value.", "zero_point_term_to_add_eV": {"r²SCAN+rVV10": -0.03}}, {"quantity": "largest rise", "definition": "Each method's own largest rise from one state to a later one, between the reactants and the products, among the states that it calculated. In r²SCAN+rVV10 it's from the path's start to the saddle.", "eV": {"r²SCAN+rVV10": 0.4, "HSE06-D3(BJ)": 0.43, "rev-vdW-DF2": 0.34, "RPBE": 0.48}, "agreement": "The slab's 3 methods with dispersion span 0.09 eV, or 22% of r²SCAN+rVV10's value.", "zero_point_term_to_add_eV": {"r²SCAN+rVV10": -0.04}}, {"quantity": "adsorption energy", "definition": "The energy of the path's start less that of the reactants apart. It's negative where the gas binds, before it reacts. Only places near the reacting sites were searched.", "eV": {"r²SCAN+rVV10": -0.41, "HSE06-D3(BJ)": -0.43, "rev-vdW-DF2": -0.45, "RPBE": 0.06}, "agreement": "The slab's 3 methods with dispersion agree on the sign, and span 0.04 eV, or 10% of r²SCAN+rVV10's value. RPBE, without dispersion, has the opposite sign to r²SCAN+rVV10.", "zero_point_term_to_add_eV": {"r²SCAN+rVV10": -0.01}}, {"quantity": "reaction energy", "definition": "The energy of the path's end less that of the reactants apart. It's negative where the step releases energy. The product is the minimum in which this path ends, and may not be the lowest.", "eV": {"r²SCAN+rVV10": -2.12, "HSE06-D3(BJ)": -2.21, "rev-vdW-DF2": -2.0, "RPBE": -1.65}, "agreement": "The slab's 3 methods with dispersion agree on the sign, and span 0.21 eV, or 10% of r²SCAN+rVV10's value. RPBE, without dispersion, has the same sign as r²SCAN+rVV10.", "zero_point_term_to_add_eV": {"r²SCAN+rVV10": -0.02}}], "rate_constants": {"about": "log₁₀ of rates in s⁻¹ over one saddle at one site, by harmonic transition-state theory. Each takes its method's energies, and r²SCAN+rVV10's quantum vibrations of the atoms that the zero-point terms cover, with those under 50 cm⁻¹ raised to that. The spread is that of the methods with dispersion. It isn't the whole error, since tunnelling, other paths, anharmonic motion and the other atoms' entropy are left out. None is given where a barrier is too low for the theory, or from a molecule that the method binds by under 3kT. They haven't been checked against measurements, and aren't rates of growth or etching.", "tables": [{"of": "From the gas over the saddle. It's for a free site and an ideal gas at 1 Torr, and holds while adsorbed molecules mostly desorb again. None is given where they would mostly fill the site.", "rates": [{"celsius": 25, "log10_per_second": {"r²SCAN+rVV10": 2.7, "HSE06-D3(BJ)": 2.5, "rev-vdW-DF2": 4.4, "RPBE": -5.6}, "spread_in_decades": 1.9}, {"celsius": 250, "log10_per_second": {"r²SCAN+rVV10": 2.7, "HSE06-D3(BJ)": 2.6, "rev-vdW-DF2": 3.7, "RPBE": -2.0}, "spread_in_decades": 1.1}, {"celsius": 600, "log10_per_second": {"r²SCAN+rVV10": 2.9, "HSE06-D3(BJ)": 2.8, "rev-vdW-DF2": 3.5, "RPBE": 0.1}, "spread_in_decades": 0.7}]}, {"of": "From the path's start over the saddle. The molecule can desorb instead, so this doesn't rank gases by how readily they react.", "rates": [{"celsius": 25, "log10_per_second": {"r²SCAN+rVV10": 6.6, "HSE06-D3(BJ)": 6.1, "rev-vdW-DF2": 7.6, "RPBE": null}, "spread_in_decades": 1.5}, {"celsius": 250, "log10_per_second": {"r²SCAN+rVV10": 9.4, "HSE06-D3(BJ)": 9.1, "rev-vdW-DF2": 10.0, "RPBE": null}, "spread_in_decades": 0.9}, {"celsius": 600, "log10_per_second": {"r²SCAN+rVV10": 10.9, "HSE06-D3(BJ)": 10.7, "rev-vdW-DF2": 11.3, "RPBE": null}, "spread_in_decades": 0.6}]}, {"of": "Backwards from the path's end over the saddle.", "rates": [{"celsius": 25, "log10_per_second": {"r²SCAN+rVV10": -23.8, "HSE06-D3(BJ)": -25.5, "rev-vdW-DF2": -20.0, "RPBE": -24.0}, "spread_in_decades": 5.5}, {"celsius": 250, "log10_per_second": {"r²SCAN+rVV10": -8.8, "HSE06-D3(BJ)": -9.7, "rev-vdW-DF2": -6.6, "RPBE": -8.9}, "spread_in_decades": 3.1}, {"celsius": 600, "log10_per_second": {"r²SCAN+rVV10": -0.8, "HSE06-D3(BJ)": -1.4, "rev-vdW-DF2": 0.5, "RPBE": -0.9}, "spread_in_decades": 1.9}]}]}, "states": {"about": "All of these are r²SCAN+rVV10's, unless a key names another method. An atom's number is its place in the cell, and a bonded neighbour is any atom within about 1.3 times the sum of the covalent radii, which at a saddle can be a mere contact. Energies count from the surface before the step, with any arriving gas far away. An imaginary wavenumber is from DFT's curvature along a direction that the optimiser's model gave, so its size is roughly a lower limit. Stiff vibrations are the harmonic ones above 1300 cm⁻¹, of the atoms around the reacting bonds alone. A slab's gap and edges are those of the whole thin slab at its k-points, surface states and underside included, so they aren't the material's own. Those points omit Γ, so they can overstate even the slab's gap, and serve only to compare states. Where a molecule has no bound empty level, its LUMO is a state of its box. The dipole is the whole cell's, and is positive where its positive end is on top. Bader's charges are left out where their basins were doubtful, and on a slab with covalent bonds between like atoms, where their signs can mislead. Hirshfeld's are on another scale, and are usually several times smaller. ", "in_order": [{"state": "the surface before the step", "is": "a minimum", "lengths_Å": {"Ge46–H64": 1.54}, "stiff_vibrations_per_cm": [2037], "bonded_neighbours_Å": {"Ge46": "H64 1.54, Ge40 2.44, Ge39 2.44, Ge37 2.44", "H64": "Ge46 1.54"}, "hirshfeld_charges_e": {"Ge46": 0.05, "H64": -0.06}, "gap_eV": {"r²SCAN+rVV10": 1.48, "HSE06-D3(BJ)": 1.82}, "band_edges_from_the_vacuum_eV": {"r²SCAN+rVV10": {"highest_filled": -4.69, "lowest_empty": -3.21}, "HSE06-D3(BJ)": {"highest_filled": -4.86, "lowest_empty": -3.04}}, "dipole_e_Å": 0.0}, {"state": "the arriving gas", "is": "a molecule of Br₂", "lengths_Å": {"Br73–Br74": 2.29}, "bonded_neighbours_Å": {"Br73": "Br74 2.29", "Br74": "Br73 2.29"}, "hirshfeld_charges_e": {"Br73": 0.0, "Br74": 0.0}, "homo_lumo_gap_eV": {"r²SCAN+rVV10": 2.64, "HSE06-D3(BJ)": 3.7}}, {"state": "the path's start", "is": "a minimum", "energy_eV": -0.41, "lengths_Å": {"Br73–Br74": 2.4, "Ge46–H64": 1.61, "Ge46–Br73": 3.15, "Ge46–Br74": 5.43, "H64–Br73": 1.98}, "stiff_vibrations_per_cm": [1647], "bonded_neighbours_Å": {"Ge46": "H64 1.61, Ge39 2.44, Ge40 2.44, Ge37 2.44", "H64": "Ge46 1.61", "Br73": "Br74 2.40", "Br74": "Br73 2.40"}, "hirshfeld_charges_e": {"Ge46": 0.06, "H64": -0.06, "Br73": 0.04, "Br74": -0.1}, "gap_eV": {"r²SCAN+rVV10": 0.85, "HSE06-D3(BJ)": 1.3}, "dipole_e_Å": -0.38}, {"state": "the saddle", "is": "a saddle", "energy_eV": -0.01, "lengths_Å": {"Br73–Br74": 2.76, "Ge46–H64": 2.22, "Ge46–Br73": 2.7, "Ge46–Br74": 4.98, "H64–Br73": 1.55}, "stiff_vibrations_per_cm": [1778], "bonded_neighbours_Å": {"Ge46": "Ge40 2.43, Ge39 2.43, Ge37 2.45, Br73 2.70", "H64": "Br73 1.55", "Br73": "H64 1.55, Ge46 2.70, Br74 2.76", "Br74": "Br73 2.76"}, "hirshfeld_charges_e": {"Ge46": 0.09, "H64": 0.01, "Br73": 0.11, "Br74": -0.36}, "gap_eV": {"r²SCAN+rVV10": 1.22, "HSE06-D3(BJ)": 1.57}, "dipole_e_Å": -0.86}, {"state": "the path's end", "is": "a minimum", "energy_eV": -2.12, "lengths_Å": {"Br73–Br74": 4.22, "Ge46–H64": 6.97, "Ge46–Br73": 5.67, "Ge46–Br74": 2.37, "H64–Br73": 1.42}, "stiff_vibrations_per_cm": [2626], "bonded_neighbours_Å": {"Ge46": "Br74 2.37, Ge37 2.44, Ge40 2.44, Ge39 2.44", "H64": "Br73 1.42", "Br73": "H64 1.42", "Br74": "Ge46 2.37"}, "hirshfeld_charges_e": {"Ge46": 0.08, "H64": 0.09, "Br73": -0.04, "Br74": -0.14}, "gap_eV": {"r²SCAN+rVV10": 1.49, "HSE06-D3(BJ)": 1.82}, "dipole_e_Å": -0.15}]}, "structures": {"about": "Positions in Å of the reacting groups and the atoms that hold them, with the vacuum along +z. The minima and saddles are r²SCAN+rVV10's. The slab is periodic in its plane, so two bonded atoms may be printed a cell apart.", "the path's start": "Ge37 1.97 8.10 14.05; Ge39 4.01 4.59 14.07; Ge40 6.03 8.09 14.07; Ge46 4.00 6.93 14.74; H64 3.91 6.98 16.35; Br73 5.30 6.18 17.52; Br74 6.93 5.25 19.00", "the saddle": "Ge37 1.96 8.11 14.05; Ge39 4.01 4.55 14.03; Ge40 6.06 8.11 14.03; Ge46 4.02 6.92 14.62; H64 3.40 7.31 16.71; Br73 4.66 6.56 17.22; Br74 6.79 5.31 18.43", "the path's end": "Ge37 1.96 8.10 14.05; Ge39 3.99 4.60 14.07; Ge40 6.01 8.10 14.07; Ge46 3.98 6.94 14.77; H64 -0.66 9.57 19.25; Br73 0.53 8.94 18.81; Br74 3.88 6.99 17.13"}, "run_times": ["search for the step's paths with the learned potential PET-MAD and D3(BJ), 2 runs (74 atoms): 1,180 to 3,504 s each on 16 vCPUs (AMD EPYC).", "starts for a second search with the learned potential PET-MAD and D3(BJ), 2 runs (74 atoms): 140 to 238 s each on 8 vCPUs (AMD EPYC).", "searches for saddles and their ends with a learned potential, and not DFT, 2 runs (74 atoms): 46 to 135 s each on one shared H100.", "search for the lowest product with the learned potential PET-MAD and D3(BJ) (74 atoms): 175 s on 16 vCPUs (AMD EPYC).", "single points on a second search's paths with the learned potential PET-MAD and D3(BJ) (74 atoms): 62 s on 4 vCPUs (AMD EPYC).", "search for open lines to the bond with the learned potential PET-MAD and D3(BJ) (74 atoms): 388 s on 16 vCPUs (AMD EPYC).", "search for an intact product with the learned potential PET-MAD and D3(BJ) (74 atoms): 340 s on 16 vCPUs (AMD EPYC).", "single points of a molecule or a capped cluster in HSE06-D3(BJ), ωB97M-V, r²SCAN+rVV10, in a triple-zeta basis, in PySCF (2 atoms): 13 s on 8 vCPUs (Intel Xeon).", "CCSD(T) of a molecule or a capped cluster in a triple-zeta basis, with MP2 in a quadruple-zeta one, in PySCF (2 atoms): 15 s on 8 vCPUs (AMD EPYC)."]}